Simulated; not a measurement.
{"formula": "SrAs", "space_group": "P-62m", "property": "relaxed structure and formation energy", "method": {"name": "r²SCAN+rVV10", "program": "dft", "known_error": "On compounds with a large volume per atom in our tests, it missed measured formation enthalpies by 0.06 eV per atom and volumes by 1.7% on average. Its competing phases and elements may have used any of our builds. Put on one zero, their energies agreed within 0.13 meV per atom in nine of ten, but about one magnetic run in fifty ended in another state."}, "notes": ["A learned potential took the relaxation's first steps, and DFT finished it. No distortion of lower symmetry was looked for, except any that an order of spins or orbitals brings, so the crystal may be unstable against one.", "The hull is built from a list of measured and predicted phases of these elements, in the same method. Most of those were relaxed by a learned potential and then loosely by DFT, which in a few left the potential's cell as it was.", "A label such as Sr1 counts that element's sites, in the structure's order.", "The formation energy is relative to fcc Sr (ferromagnetic in r²SCAN+rVV10, unlike the real metal; the moments lower that metal by about 8 meV per Sr atom) and grey As."], "caution": "Some of these results are doubtful; see the notes after them.", "structure": {"cell": {"a": 8.268, "c": 6.188}, "sites": [["Sr", "3f", 0.3116, 0, 0], ["Sr", "3g", 0.646, 0, 0.5], ["As", "2e", 0, 0, 0.298], ["As", "4h", "1/3", "2/3", 0.2076]], "relaxed_in": "r²SCAN+rVV10", "before_relaxation": {"source": "a calculated one from the Materials Project", "space_group": "P-62m", "cell": {"a": 8.304, "c": 6.246}, "sites": [["Sr", "3f", 0.3111, 0, 0], ["Sr", "3g", 0.646, 0, 0.5], ["As", "2e", 0, 0, 0.2997], ["As", "4h", "1/3", "2/3", 0.2056]]}}, "values": {"formation_energy_eV_per_atom": -1.297, "energy_above_hull_meV_per_atom": 0, "cohesive_energy_eV_per_atom": 3.8, "band_gap_eV": 0.31, "gap_is_direct": false, "least_direct_gap_eV": 1.1, "density_g_per_cm3": 4.42, "volume_Å3_per_atom": 30.52, "magnetic_order": "none", "dimensions_of_bonding": 3, "is_polar": false, "nearest_neighbours_Å": {"As–As": 2.5, "Sr–As": 3.13}, "neighbours": {"Sr1": "6 As (4 at 3.13 and 2 at 3.17 Å)", "Sr2": "6 As (2 at 3.18 and 4 at 3.23 Å)", "As1": "1 As at 2.50 Å and 6 Sr (3 at 3.17 and 3 at 3.18 Å)", "As2": "1 As at 2.57 Å and 6 Sr (3 at 3.13 and 3 at 3.23 Å)"}, "lowest_mixture_of_other_formulas": [{"formula": "Sr5As4", "space_group": "Cmce", "share_of_atoms": 0.562, "formation_energy_eV_per_atom": -1.361, "structure_is_by_analogy": true}, {"formula": "Sr3As4", "space_group": "Fdd2", "share_of_atoms": 0.438, "formation_energy_eV_per_atom": -1.163, "structure_is_from": "the Materials Project"}], "energy_above_that_mixture_meV_per_atom": -22}, "notes_on_the_results": {"notes": ["With a gap as narrow as this crystal's, r²SCAN+rVV10 can put the wrong valley lowest, as it does in Ge.", "Through its 6 As, each Sr shares edges with 12 Sr, and corners with 6 Sr (Sr–As–Sr 168 to 170°).", "Learned potentials relaxed some other structures of this formula and put them higher, and DFT didn't calculate them. The nearest is in space group P6_3/mmc, and is estimated to lie about 65 meV per atom higher.", "The relaxed crystal is itself among the listed phases, one from the Materials Project, and the Materials Project or the COD lists a sample in its space group.", "No moments survive from a start with parallel spins.", "The band gap is indirect, from Γ to A. The least direct gap lies at A.", "In r²SCAN+rVV10, a gap as narrow as this crystal's is often half the real one, or less."]}, "run_times": {"relaxation_and_ground_state": ["r²SCAN+rVV10 single point, 2 runs (12 atoms): 20 s (36 k-points, spin-polarised) and 21 s (150 k-points) on 4 vCPUs (AMD EPYC).", "r²SCAN+rVV10 relaxation (12 atoms, 80 k-points, 5 steps): 10 s on 16 vCPUs (AMD EPYC).", "r²SCAN+rVV10 single point with band energies (12 atoms, 80 k-points, bands at 64 k-points): 18 s on 16 vCPUs (AMD EPYC).", "r²SCAN+rVV10 single point with band energies, 2 runs (12 atoms, 80 k-points): 15 s (bands at 6 k-points) and 20 s (bands at 12 k-points) on 4 vCPUs (AMD EPYC).", "Together these used 13 vCPU-minutes."]}}